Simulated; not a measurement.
{"formula": "Ca2Pt3GaAl4", "space_group": "P-4m2", "property": "relaxed structure and formation energy", "method": {"name": "r²SCAN", "program": "our DFT code", "known_error": "On alloys and other crystals with few anions or none in our tests, it missed measured formation enthalpies by 0.05 eV per atom and volumes by 1.5% on average. Its competing phases and elements may have used any of our builds. Put on one zero, their energies agreed within 0.13 meV per atom in nine of ten, but about one magnetic run in fifty ended in another state."}, "notes": ["A learned potential took the relaxation's first steps, and DFT finished it. No distortion of lower symmetry was looked for, except any that an order of spins or orbitals brings, so the crystal may be unstable against one.", "The values with spin–orbit coupling rest on a further run, with no atom moved. All the others leave it out. In our tests on six compounds, our DFT code and VASP differed by 0.01 eV per atom on average in the coupling's effect on the formation energy.", "The hull is built from a list of measured and predicted phases of these elements, in the same method. Most of those were relaxed by a learned potential and then loosely by DFT, which in a few left the potential's cell as it was.", "In our tests the cohesive energies of 22 transition metals missed by 0.4 eV per atom on average, and a compound carries its elements' errors in proportion.", "The states at the Fermi level are averaged over about 0.1 eV.", "A label such as Pt1 counts that element's sites, in the structure's order.", "The formation energy is relative to fcc Ca, fcc Pt, α-Ga and fcc Al.", "Our list of phases has no other structure of this formula, so none was compared."], "structure": {"cell": {"a": 4.195, "c": 10.706}, "sites": [["Ca", "2g", 0, 0.5, 0.2496], ["Pt", "1a", 0, 0, 0], ["Pt", "2g", 0, 0.5, 0.6308], ["Ga", "1b", 0.5, 0.5, 0], ["Al", "1c", 0.5, 0.5, 0.5], ["Al", "1d", 0, 0, 0.5], ["Al", "2g", 0, 0.5, 0.8635]], "relaxed_in": "r²SCAN", "before_relaxation": {"source": "a calculated one from the Alexandria database", "space_group": "P-4m2", "cell": {"a": 4.187, "c": 10.923}, "sites": [["Ca", "2g", 0, 0.5, 0.2511], ["Pt", "1a", 0, 0, 0], ["Pt", "2g", 0, 0.5, 0.6319], ["Ga", "1b", 0.5, 0.5, 0], ["Al", "1c", 0.5, 0.5, 0.5], ["Al", "1d", 0, 0, 0.5], ["Al", "2g", 0, 0.5, 0.8619]]}}, "values": {"formation_energy_eV_per_atom": -0.936, "energy_above_hull_meV_per_atom": 53, "cohesive_energy_eV_per_atom": 4.78, "band_gap_eV": 0.0, "states_at_fermi_level_per_eV_per_atom": 0.45, "unenhanced_sommerfeld_coefficient_mJ_per_K2_per_mol_of_atoms": 1.06, "density_g_per_cm3": 7.43, "volume_Å3_per_atom": 18.84, "magnetic_order": "none", "formation_energy_with_spin_orbit_eV_per_atom": -0.921, "band_gap_with_spin_orbit_eV": 0.0, "states_at_fermi_level_with_spin_orbit_per_eV_per_atom": 0.43, "dimensions_of_bonding": 3, "is_polar": false, "nearest_neighbours_Å": {"Pt–Al": 2.49, "Ga–Al": 2.56, "Ca–Al": 3.2}, "neighbours": {"Ca": "8 Al (4 at 3.20 and 4 at 3.40 Å), 6 Pt (4 at 3.23 and 2 at 3.40 Å) and 2 Ga at 3.40 Å", "Pt1": "4 Al at 2.56 Å, 4 Ga at 2.97 Å and 4 Ca at 3.40 Å [distorted cuboctahedron]", "Pt2": "5 Al (1 at 2.49 and 4 at 2.52 Å) and 4 Ca at 3.23 Å", "Ga": "4 Al at 2.56 Å, 4 Pt at 2.97 Å and 4 Ca at 3.40 Å [distorted cuboctahedron]", "Al1 and Al2": "4 Pt at 2.52 Å, 4 Al at 2.97 Å and 4 Ca at 3.40 Å [distorted cuboctahedron]", "Al3": "3 Pt (1 at 2.49 and 2 at 2.56 Å), 2 Ga at 2.56 Å and 4 Ca at 3.20 Å"}, "lowest_mixture_of_other_formulas": [{"formula": "CaPt3Al5", "space_group": "Pnma", "share_of_atoms": 0.45, "formation_energy_eV_per_atom": -1.036, "structure_is_by_analogy": true}, {"formula": "CaPt2Al2", "space_group": "I4/mmm", "share_of_atoms": 0.25, "formation_energy_eV_per_atom": -1.108, "structure_is_from": "OQMD"}, {"formula": "CaGa2", "space_group": "P6_3/mmc", "share_of_atoms": 0.15, "formation_energy_eV_per_atom": -0.601, "structure_is_from": "the Materials Project"}, {"formula": "CaPtAl", "space_group": "Pnma", "share_of_atoms": 0.15, "formation_energy_eV_per_atom": -1.034, "structure_is_from": "the Materials Project"}], "energy_above_that_mixture_meV_per_atom": 53}, "notes_on_the_results": {"notes": ["No lower state came from starting with parallel or opposed spins."]}, "run_times": {"relaxation_and_ground_state": ["The learned potential PET-MAD, first guess at the structure, which DFT may not use (10 atoms): 13 s on 4 vCPUs (AMD EPYC).", "Our DFT code, r²SCAN single point, 9 runs (10 atoms): from 11 s (196 k-points, light settings) to 38 s (196 k-points, spin-polarised, light settings) on 4 vCPUs, summing to 3.3 min.", "Our DFT code, r²SCAN single point, 3 runs (20 atoms, spin-polarised, light settings): from 10 s (98 k-points) to 19 s (108 k-points) on 16 vCPUs (AMD EPYC), summing to 43 s.", "Our DFT code, r²SCAN relaxation (10 atoms, 196 k-points, 6 steps): 38 s on 4 vCPUs (Intel Xeon).", "Our DFT code, r²SCAN relaxation (10 atoms, 486 k-points, 5 steps): 13 s on 16 vCPUs (AMD EPYC).", "Our DFT code, r²SCAN single point with band energies (10 atoms, 256 k-points, bands at 126 k-points): 14 s on 16 vCPUs (AMD EPYC).", "Our DFT code, r²SCAN single point with density of states (10 atoms, 147 k-points, 1,176-point k-mesh for the density of states): 26 s on 4 vCPUs (AMD EPYC).", "Our DFT code, r²SCAN+SOC single point with density of states (10 atoms, 147 k-points, 1,176-point k-mesh for the density of states): 34 s on 16 vCPUs (AMD EPYC).", "Together these used 46 vCPU-minutes."]}}